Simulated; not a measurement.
{"formula": "La3IrSi3", "space_group": "C2/m", "property": "magnetic ground state among collinear orders", "method": {"name": "r²SCAN", "program": "dft", "known_error": "On metals with no moment on V to Ni or in an f shell in our tests, it told rightly whether a magnet has a net moment or is an antiferromagnet in 4 of 7, gave moments to 7 of 18 that have no magnetic order, and made weak magnets' moments several times too large. Its competing phases and elements may have used any of our builds. Put on one zero, their energies agreed within 0.13 meV per atom in nine of ten, but about one magnetic run in fifty ended in another state."}, "notes": ["The moments are spins alone, and a site's is that within a sphere whose radius is about 0.4 of its atom's shortest bond.", "A label such as La2 counts that element's sites, in the structure's order.", "The values leave out spin–orbit coupling."], "caution": "Some of these results are doubtful; see the notes after them.", "values": {"magnetic_order": "antiferromagnetic", "kind_of_order_is_decided_in_this_method": true, "net_moment_μB_per_formula_unit": 0.0, "site_moments_μB": {"La2": [0.05, -0.05]}, "list_of_orders": [{"order": "the ground state's order", "energy_meV_per_magnetic_atom": -9.4}, {"order": "parallel spins", "energy_meV_per_magnetic_atom": 0}, {"order": "no moments", "energy_meV_per_magnetic_atom": 4.0}]}, "structure": {"cell": {"a": 11.477, "b": 4.34, "c": 14.176, "beta": 109.09}, "sites": [["La", "4i", 0.024, 0, 0.3886], ["La", "4i", 0.1106, 0, 0.9211], ["La", "4i", 0.2446, 0, 0.2288], ["Ir", "4i", 0.2617, 0, 0.6174], ["Si", "4i", 0.3143, 0, 0.4604], ["Si", "4i", 0.4082, 0, 0.9261], ["Si", "4i", 0.4523, 0, 0.766]], "relaxed_in": "r²SCAN", "starting_structure": "a calculated one from the Alexandria database"}, "ground_state": {"method": "r²SCAN", "program": "dft", "energy_above_hull_meV_per_atom": 49}, "notes_on_the_results": {"notes": ["By their coarse meshes of k-points, the list's energies can be several meV off.", "Spins are opposed in half of the La2–La3 pairs at 3.78 Å and in 1/3 of the La2–La2 pairs at 3.90 Å. Only some starts reach its moments, and DFT often gives such a metal moments that the real one lacks, so this one's may not be real.", "This is the lowest state found from seven collinear starts. The list's distances and energies, per magnetic atom, are from rougher runs with fewer k-points, on the structure relaxed from parallel spins. With the full k-points, this state lies 10.7 meV per magnetic atom below parallel spins. Most of the moment lies outside the spheres of the atoms that count as magnetic, so these energies aren't couplings between those atoms' spins. Relaxing the crystal in its magnetic order failed or led to another order, so its structure is not its own minimum. The atoms that count as magnetic here are 2/3 of the La."]}}